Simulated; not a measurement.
{"formula": "BaMn2V2O8", "space_group": "I4_1/acd", "property": "electronic permittivity and Born charges", "method": {"name": "HSE06 perturbation theory, with the ions held, on the structure from r²SCAN+U (U = 1.7 eV on Mn and 1 eV on V), in its magnetic order", "program": "dft", "known_error": "In our tests of HSE06 on 15 magnetic insulators, beside four in which it gave no value or didn't finish, the electronic permittivity was typically 6% from the measured one, and no crystal's mean error was much over 10%, except in two compounds of Eu, whose values were 20 and 51% too high."}, "notes": ["The indices and the reflectance, at normal incidence, hold well below the gap and above the vibrations, and the polarisability is by Clausius and Mossotti's relation. A single permittivity is a mean over directions, and the single index and the reflectance follow from the mean electronic permittivity. The principal indices are listed lowest first, and the birefringence is their spread.", "Tensors have x along a and y in the plane of a and b, and a Born tensor is that of the atom at its site's listed position, with a row for each direction of the field. An element's sites are numbered in the structure's order.", "The structure's stability wasn't tested in HSE06.", "The remaining notes are on the crystal's structure and ground state.", "In our tests on oxides of divalent Mn or Ni, the gap in r²SCAN with a U was mostly too narrow, by up to 1.8 eV.", "r²SCAN+U can choose the wrong magnetic order, or give one to a crystal that really has none."], "structure": {"origin_choice": 2, "cell": {"a": 12.613, "c": 8.651}, "sites": [["Ba", "8a", 0, 0.25, 0.375], ["Mn", "16f", 0.1688, 0.4188, 0.125], ["V", "16e", 0.0788, 0, 0.25], ["O", "32g", 0.0015, 0.0879, 0.657], ["O", "32g", 0.1554, 0.0722, 0.3796]], "relaxed_in": "r²SCAN+U (U = 1.7 eV on Mn and 1 eV on V)", "starting_structure": "a measured one from the Crystallography Open Database"}, "values": {"electronic_permittivity": 4.19, "refractive_index": 2.05, "principal_refractive_indices": [2.025, 2.059, 2.059], "birefringence": 0.034, "reflectance_below_the_gap": 0.118, "electronic_polarisability_Å3_per_formula_unit": 21.2, "electronic_permittivity_tensor": [[4.24, 0, 0], [0, 4.24, 0], [0, 0, 4.1]], "born_charges_e": [{"site": "Ba", "mean": 2.89, "tensor": [[3.05, 0.12, 0], [-0.12, 3.05, 0], [0, 0, 2.55]]}, {"site": "Mn", "mean": 2.74, "tensor": [[2.71, -0.01, 0.4], [-0.01, 2.71, -0.4], [0.09, -0.09, 2.81]]}, {"site": "V", "mean": 3.81, "tensor": [[3.98, 0, 0], [0, 3.82, -0.2], [0, 0.37, 3.63]]}, {"site": "O1", "mean": -1.95, "tensor": [[-2.31, -1.01, 0.71], [-0.99, -2.07, 0.54], [0.68, 0.56, -1.46]]}, {"site": "O2", "mean": -2.05, "tensor": [[-2.11, -0.72, -1.23], [-0.51, -1.64, -0.7], [-1.04, -0.87, -2.39]]}]}, "ground_state": {"method": "r²SCAN+U", "program": "dft", "energy_above_hull_meV_per_atom": 0, "magnetic_order": "antiferromagnetic"}, "run_times": {"this_property": ["HSE06 single point (52 atoms, 2×2×2 k-mesh, spin-polarised): 84 s on 16 vCPUs (AMD EPYC).", "HSE06 DFPT permittivity and Born charges with their ground state (52 atoms, 2×2×2 k-mesh, further k-points of its own for the field's response, spin-polarised): 9.6 min on 32 vCPUs (AMD EPYC).", "Together these used 5.5 vCPU-hours."]}}